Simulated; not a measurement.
{"subject": "A step of wet etching: the Ge–Si bond of GeH(GeH₃)(SiH₃)–SiH₃, attacked in water by F⁻, with 3 further water molecules", "context": "The cluster is a free molecule that stands for one site of SiGe, with no lattice to hold it. The etchant is met in ammonium fluoride and buffered HF. Clusters and etchants are crossed systematically, so this needn't be a workable etch, and one step's rate isn't a film's etch rate.", "cluster_smiles": "[SiH3][GeH:1]([GeH3])[SiH3:2]", "etchant_smiles": "[F-:3]", "numbered_atoms": "1 is the centre, 2 leaves it, and 3 or an atom like it attacks. Protons on N, O, S and halogens are free to move, so the names are of the starting forms.", "total_charge": -1, "method": {"search": "A learned potential (OrbMol-v2), with a correction for the solvent that we fitted to DFT, searched at random for the complexes, intermediates and saddles, with protons passing directly or by way of the other molecules. It kept only paths on which the named etchant breaks the named bond, though a water may bind the centre too, and which leave the cluster's other bonds whole. So an attack by another of the molecules, on another bond or on a capping group may be faster. Most of that search ran on a quicker network that we taught to copy the potential, which then refined the lowest. All structures are closed shells, so no path by way of radicals, or of the solid's own electrons and holes, was searched.", "structures_and_vibrations": "B3LYP-D4 in PySCF, in a C-PCM continuum of water with SMD's radii (but at least 2 Å for metals), then converged the lowest candidates, followed each saddle downhill to both its ends by relaxations in short steps, and gave the vibrations, by differences of its forces. Its basis is def2-SVP on H to F, and def2-TZVP on heavier atoms without the main groups' f functions, with diffuse functions on N, chalcogens and halogens. Every structure, vibration and energy here is from DFT or beyond. ", "energies": "Final energies are single points by PySCF, in the def2-TZVPD basis with density fitting, in SMD's continuum of water at 25 °C, with SMD18's radii for Br and I and at least 2 Å for each metal. Elements past Kr have def2's scalar-relativistic core potentials, and there is no other relativity, no spin–orbit coupling and no counterpoise correction. The second continuum is C-PCM, with 1.2 times the van der Waals radii (1.32 Å for H, and at least 2.4 Å for metals) and no surface tensions. The values in a vacuum are on the same structures. There most ions with two or more negative charges don't bind their last electrons, which only the basis holds in. CCSD(T) is a composite estimate of its basis limit in a vacuum, with ωB97M-V's solvation energy added: Hartree–Fock in quadruple zeta, MP2's correlation extrapolated from triple and quadruple zeta (both by PySCF), and Psi4's DLPNO-CCSD(T) less its local MP2 in triple zeta, with its normal cut-offs, but for a tight one on pairs and looser ones on triples. The bases are jun-cc-pV(n+d)Z for H, B to F and Al to Cl, cc-pwCVnZ for the d block, and aug-cc-pwCVnZ less its highest diffuse shell for the heavier p block, with core potentials from Cu on. The d block's outer cores and the heavier p block's d shells are correlated, and other cores are frozen. On 14 small reactions of ours, the local approximation was 0.014 eV (0.6% of their mean size) from canonical CCSD(T) on average, and at most 0.04 eV (3%), and bound every complex a little too weakly.", "charges_and_bond_orders": "Charges, Wiberg's bond orders (both in intrinsic atomic orbitals) and frontier levels are ωB97M-V's in SMD. Atoms are numbered by their lines in that point's own structure, and angles are in degrees.", "free_energies": "A free energy adds to each method's energy the zero-point and thermal terms of a rigid rotor and harmonic oscillator, with Grimme's free-rotor entropy for soft modes, at 1 mol/L. Each state is the lowest arrangement that was found for it, with no symmetry number or entropy of conformers, so values are for one bond. Changes of conformer and of hydrogen bonds, the moves of protons away from an intermediate's centre or within the reactants' and products' complexes, and a metal's uptake of water are all taken to be fast.", "barriers_and_rates": "The barrier is the largest rise in free energy along the path, from the separate reactants, their complex, or any intermediate that is reached before that rise's top. B3LYP-D4, with estimated thermal terms, judges which minima off the path are so reached. But where such a minimum seemed deep enough to raise the barrier, and its way in lay within about 30 kJ/mol of that top, ωB97M-V at 25 °C settles it for all methods. Every method's barrier is along the path that is lowest by ωB97M-V, which needn't be its own lowest. Rates are Eyring's, with no tunnelling or recrossing. The continuum is that of pure water at 25 °C at every temperature, which is a rough stand-in for a hot or concentrated bath, and its own entropy is counted in the energy. Bringing molecules together costs a gas's entropy here, so a barrier from the separate reactants probably grows too fast with temperature, by roughly 15 kJ/mol in 100 K, and these rates give no reliable activation energy."}, "known_errors": "These calculations missed their check against measurements, in every method. On 31 measured rates of molecules in water, ωB97M-V's barriers are 13 kJ/mol (17%) off on average, which is over a hundredfold in rate. It orders 49 of 53 clearly different pairs of molecules' rates rightly, but its differences are about as far off as the measured ones are large. Against 19 etch rates of Si, Ge and their compounds, each taken as one site's barrier, it's 27 kJ/mol (30%) off, and orders only 16 of 21 clear pairs rightly, so it doesn't predict selectivities. Its 22 activation energies are 30 kJ/mol (51%) too low on average. No molecule tested an oxidation, fluoride's attack on Si, or any bond of Si or Ge but Si–O, and nothing tested HfO₂, ZrO₂, a low-k film or any III–V compound but AlN. For bonds of Ge, ωB97M-V rightly makes SiGe slower than Si in TMAH, but with a barrier 40 kJ/mol (46%) too high. That of Ge in H₂O₂ is 57 (83%) too high, which wrongly makes it slower than Si there, though it really etches far faster. In our own tests, three new searches in place of the one, with an earlier and less thorough way of following them up, moved 102 barriers by 4 kJ/mol (6%) on average, 13 of them by over 10, and by at most 26. Converging and vibrating the structures again in a triple-zeta basis on every atom moved 21 smaller cases' barriers by 1.2 kJ/mol (1.4%) on average, and by at most 4. The forces leave out the grid's response. Adding it, on a finer grid, moved 34 structures' free energies by 0.3 kJ/mol on average (0.4% of a typical barrier), and by at most 3.", "separate_reactants": {"about": "The zero of every level is the cluster alone at 1 mol/L, and the etchant together with its waters at 1 mol/L, each in the continuum.", "cluster": {"centre": "Ge2", "centre's_charge": -0.08, "centre's_neighbours": [{"atoms": "Ge2–Si3", "group": "SiH₃, which leaves", "length_ang": 2.39, "bond_order": 0.99, "charge": 0.45}, {"atoms": "Ge2–Si1", "group": "SiH₃", "length_ang": 2.39, "bond_order": 0.99, "charge": 0.45, "angle_from_the_leaving_atom": 110}, {"atoms": "Ge2–Ge4", "group": "GeH₃", "length_ang": 2.44, "bond_order": 0.99, "charge": 0.29, "angle_from_the_leaving_atom": 110}, {"atoms": "Ge2–H8", "group": "H", "length_ang": 1.547, "bond_order": 0.96, "charge": -0.06, "angle_from_the_leaving_atom": 109}], "highest_filled_eV": -9.432, "lowest_empty_eV": 1.057}, "etchant_with_its_waters": {"molecules": "F⁻ + 3 H₂O", "highest_filled_eV": -11.043, "imaginary_modes_counted_as_real_per_cm": ["44i"]}}, "mechanism": "direct: no adduct of the new group was found to lie on the path", "lowest_path_found": [{"point": "the reactants' complex", "molecules": "Ge₂Si₂H₁₀ + F⁻ + 3 H₂O", "free_energy_at_25_C_kJ_per_mol": {"ωB97M-V": 34.5, "PBE0-D3(BJ)": 33.7, "r²SCAN-D4": 33.9, "LC-ωPBE-D3(BJ)": 34.9, "ωB97M-V in C-PCM": 45.8}, "energy_without_thermal_terms_by_ωB97M-V_kJ_per_mol": -24.4, "centre": "Ge2", "centre's_charge": -0.08, "centre's_neighbours": [{"atoms": "Ge2–Si4", "group": "SiH₃, which leaves", "length_ang": 2.391, "bond_order": 0.99, "charge": 0.45}, {"atoms": "Ge2–Si1", "group": "SiH₃", "length_ang": 2.39, "bond_order": 0.99, "charge": 0.44, "angle_from_the_leaving_atom": 110}, {"atoms": "Ge2–Ge3", "group": "GeH₃", "length_ang": 2.441, "bond_order": 0.99, "charge": 0.28, "angle_from_the_leaving_atom": 109}, {"atoms": "Ge2–H12", "group": "H", "length_ang": 1.546, "bond_order": 0.96, "charge": -0.06, "angle_from_the_leaving_atom": 108}], "imaginary_modes_counted_as_real_per_cm": ["10i"]}, {"point": "held point 1", "what": "No lower saddle was found for this part, in which Ge2–F5 forms and Ge2–Si4 breaks. In its place this is the structure relaxed with Ge2–Si4 held apart, from which DFT falls to the bonded side when it's let go.", "force_left_on_that_bond_eV_per_ang": 0.1, "free_energy_at_25_C_kJ_per_mol": {"ωB97M-V": 168.3, "PBE0-D3(BJ)": 177.4, "r²SCAN-D4": 175.3, "LC-ωPBE-D3(BJ)": 190.0, "ωB97M-V in C-PCM": 169.3}, "energy_without_thermal_terms_by_ωB97M-V_kJ_per_mol": 115.2, "centre": "Ge2", "centre's_charge": 0.56, "centre's_neighbours": [{"atoms": "Ge2–Si4", "group": "SiH₃, which leaves", "length_ang": 4.307, "bond_order": 0, "charge": -0.31}, {"atoms": "Ge2–Si1", "group": "SiH₃", "length_ang": 2.404, "bond_order": 0.97, "charge": 0.42, "angle_from_the_leaving_atom": 64}, {"atoms": "Ge2–Ge3", "group": "GeH₃", "length_ang": 2.442, "bond_order": 0.97, "charge": 0.28, "angle_from_the_leaving_atom": 75}, {"atoms": "Ge2–F5", "group": "F", "length_ang": 1.847, "bond_order": 0.55, "charge": -0.59, "hydrogen_bonds_accepted": 1, "angle_from_the_leaving_atom": 158}, {"atoms": "Ge2–H12", "group": "H", "length_ang": 1.546, "bond_order": 0.94, "charge": -0.08, "angle_from_the_leaving_atom": 100}], "other_imaginary_modes_counted_as_real_per_cm": ["52i"]}, {"point": "intermediate 1", "what": "an intermediate with the bond broken and a new group on the centre", "molecules": "Ge₂SiH₇F + SiH₃⁻ + 3 H₂O", "free_energy_at_25_C_kJ_per_mol": {"ωB97M-V": 166.3, "PBE0-D3(BJ)": 172.6, "r²SCAN-D4": 171.8, "LC-ωPBE-D3(BJ)": 187.8, "ωB97M-V in C-PCM": 165.3}, "energy_without_thermal_terms_by_ωB97M-V_kJ_per_mol": 108.0, "centre": "Ge2", "centre's_charge": 0.51, "centre's_neighbours": [{"atoms": "Ge2–Si4", "group": "SiH₃, which leaves", "length_ang": 3.515, "bond_order": 0.07, "charge": -0.23}, {"atoms": "Ge2–Si1", "group": "SiH₃", "length_ang": 2.394, "bond_order": 0.97, "charge": 0.45, "angle_from_the_leaving_atom": 89}, {"atoms": "Ge2–Ge3", "group": "GeH₃", "length_ang": 2.44, "bond_order": 0.97, "charge": 0.27, "angle_from_the_leaving_atom": 87}, {"atoms": "Ge2–F5", "group": "F", "length_ang": 1.883, "bond_order": 0.49, "charge": -0.61, "hydrogen_bonds_accepted": 1, "angle_from_the_leaving_atom": 162}, {"atoms": "Ge2–H12", "group": "H", "length_ang": 1.539, "bond_order": 0.94, "charge": -0.08, "angle_from_the_leaving_atom": 64}]}, {"point": "held point 2", "what": "No lower saddle was found for this part, in which Ge2–O7 forms. In its place this is the structure relaxed with Ge2–O7 held apart, from which DFT falls to the bonded side when it's let go.", "force_left_on_that_bond_eV_per_ang": 0.08, "free_energy_at_25_C_kJ_per_mol": {"ωB97M-V": 173.4, "PBE0-D3(BJ)": 182.0, "r²SCAN-D4": 181.3, "LC-ωPBE-D3(BJ)": 193.8, "ωB97M-V in C-PCM": 179.3}, "energy_without_thermal_terms_by_ωB97M-V_kJ_per_mol": 116.1, "centre": "Ge2", "centre's_charge": 0.56, "centre's_neighbours": [{"atoms": "Ge2–Si4", "group": "SiH₃, which leaves", "length_ang": 4.275, "bond_order": 0, "charge": -0.27}, {"atoms": "Ge2–Si1", "group": "SiH₃", "length_ang": 2.4, "bond_order": 0.97, "charge": 0.43, "angle_from_the_leaving_atom": 62}, {"atoms": "Ge2–Ge3", "group": "GeH₃", "length_ang": 2.443, "bond_order": 0.97, "charge": 0.28, "angle_from_the_leaving_atom": 65}, {"atoms": "Ge2–F5", "group": "F", "length_ang": 1.852, "bond_order": 0.54, "charge": -0.59, "hydrogen_bonds_accepted": 1, "angle_from_the_leaving_atom": 104}, {"atoms": "Ge2–O7", "group": "OH₂", "length_ang": 3.457, "bond_order": 0, "charge": -0.84, "hydrogen_bonds_accepted": 0, "angle_from_the_leaving_atom": 86}, {"atoms": "Ge2–H12", "group": "H", "length_ang": 1.547, "bond_order": 0.94, "charge": -0.08, "angle_from_the_leaving_atom": 156}]}, {"point": "intermediate 2", "what": "an intermediate with the bond broken and a new group on the centre", "molecules": "Ge₂SiH₉OF + SiH₃⁻ + 2 H₂O", "free_energy_at_25_C_kJ_per_mol": {"ωB97M-V": 167.8, "PBE0-D3(BJ)": 178.4, "r²SCAN-D4": 174.6, "LC-ωPBE-D3(BJ)": 190.4, "ωB97M-V in C-PCM": 165.9}, "energy_without_thermal_terms_by_ωB97M-V_kJ_per_mol": 105.8, "centre": "Ge2", "centre's_charge": 0.54, "centre's_neighbours": [{"atoms": "Ge2–Si4", "group": "SiH₃, which leaves", "length_ang": 4.357, "bond_order": 0, "charge": -0.27}, {"atoms": "Ge2–Si1", "group": "SiH₃", "length_ang": 2.392, "bond_order": 0.97, "charge": 0.43, "angle_from_the_leaving_atom": 62}, {"atoms": "Ge2–Ge3", "group": "GeH₃", "length_ang": 2.439, "bond_order": 0.97, "charge": 0.27, "angle_from_the_leaving_atom": 66}, {"atoms": "Ge2–F5", "group": "F", "length_ang": 1.918, "bond_order": 0.45, "charge": -0.63, "hydrogen_bonds_accepted": 1, "angle_from_the_leaving_atom": 99}, {"atoms": "Ge2–O7", "group": "OH₂", "length_ang": 2.466, "bond_order": 0.19, "charge": -0.76, "hydrogen_bonds_accepted": 0, "angle_from_the_leaving_atom": 86}, {"atoms": "Ge2–H12", "group": "H", "length_ang": 1.541, "bond_order": 0.94, "charge": -0.08, "angle_from_the_leaving_atom": 166}]}, {"point": "saddle 1", "what": "Between the two ends of its descents, H24 moves from O8 to Si4.", "unstable_mode_per_cm": "1059i", "that_mode_mostly_changes": ["O8–H24", "Si4–H24"], "free_energy_at_25_C_kJ_per_mol": {"ωB97M-V": 175.6, "PBE0-D3(BJ)": 182.0, "r²SCAN-D4": 169.6, "LC-ωPBE-D3(BJ)": 191.7, "ωB97M-V in C-PCM": 172.2}, "energy_without_thermal_terms_by_ωB97M-V_kJ_per_mol": 124.4, "centre": "Ge2", "centre's_charge": 0.54, "centre's_neighbours": [{"atoms": "Ge2–Si4", "group": "SiH₃, which leaves", "length_ang": 4.228, "bond_order": 0, "charge": -0.03}, {"atoms": "Ge2–Si1", "group": "SiH₃", "length_ang": 2.394, "bond_order": 0.97, "charge": 0.41, "angle_from_the_leaving_atom": 65}, {"atoms": "Ge2–Ge3", "group": "GeH₃", "length_ang": 2.435, "bond_order": 0.97, "charge": 0.27, "angle_from_the_leaving_atom": 77}, {"atoms": "Ge2–F5", "group": "F", "length_ang": 2.021, "bond_order": 0.34, "charge": -0.67, "hydrogen_bonds_accepted": 1, "angle_from_the_leaving_atom": 138}, {"atoms": "Ge2–O8", "group": "OH₂", "length_ang": 2.161, "bond_order": 0.35, "charge": -0.8, "hydrogen_bonds_accepted": 0, "angle_from_the_leaving_atom": 44}, {"atoms": "Ge2–H12", "group": "H", "length_ang": 1.539, "bond_order": 0.94, "charge": -0.09, "angle_from_the_leaving_atom": 131}], "other_changing_bonds": [{"atoms": "Si4–H24", "length_ang": 1.872, "bond_order": 0.52}, {"atoms": "O8–H24", "length_ang": 1.214, "bond_order": 0.42}]}, {"point": "the products' complex", "molecules": "Ge₂SiH₈OF⁻ + SiH₄ + 2 H₂O", "free_energy_at_25_C_kJ_per_mol": {"ωB97M-V": 59.7, "PBE0-D3(BJ)": 82.4, "r²SCAN-D4": 68.5, "LC-ωPBE-D3(BJ)": 71.9, "ωB97M-V in C-PCM": 62.1}, "energy_without_thermal_terms_by_ωB97M-V_kJ_per_mol": 7.8, "centre": "Ge2", "centre's_charge": 0.55, "centre's_neighbours": [{"atoms": "Ge2–Si4", "group": "SiH₄, which leaves", "length_ang": 4.54, "bond_order": 0, "charge": 0.57}, {"atoms": "Ge2–Si1", "group": "SiH₃", "length_ang": 2.383, "bond_order": 0.97, "charge": 0.41}, {"atoms": "Ge2–Ge3", "group": "GeH₃", "length_ang": 2.434, "bond_order": 0.96, "charge": 0.25}, {"atoms": "Ge2–F5", "group": "F", "length_ang": 2.298, "bond_order": 0.19, "charge": -0.73, "hydrogen_bonds_accepted": 1}, {"atoms": "Ge2–O6", "group": "OH", "length_ang": 1.933, "bond_order": 0.56, "charge": -0.89, "hydrogen_bonds_accepted": 1}, {"atoms": "Ge2–H12", "group": "H", "length_ang": 1.539, "bond_order": 0.94, "charge": -0.09}]}], "barrier": {"at_25_C_kJ_per_mol": {"ωB97M-V": 175.6, "PBE0-D3(BJ)": 182.0, "r²SCAN-D4": 181.3, "LC-ωPBE-D3(BJ)": 193.8, "ωB97M-V in C-PCM": 179.3}, "range_over_the_methods_kJ_per_mol": 18.2, "that_range_as_percent_of_ωB97M-V's_barrier": 10, "by_ωB97M-V_it_runs": "from the separate reactants to saddle 1", "its_parts_by_ωB97M-V_kJ_per_mol": {"energy_in_a_vacuum": 52.9, "the_continuum": 71.5, "zero_point_energy": -7.6, "thermal_enthalpy": -1.0, "minus_T_times_entropy": 59.9}, "the_same_rise_by_the_structures'_B3LYP-D4_kJ_per_mol": 186.3}, "rates": [{"celsius": 25, "barrier_by_ωB97M-V_kJ_per_mol": 175.6, "log10_of_the_rate_per_second_with_1_mol_per_L_of_etchant": {"ωB97M-V": -18.0, "PBE0-D3(BJ)": -19.1, "r²SCAN-D4": -19.0, "LC-ωPBE-D3(BJ)": -21.2, "ωB97M-V in C-PCM": -18.6}, "log10_of_the_dilute_rate_constant_from_the_separate_reactants_by_ωB97M-V_L_per_mol_s": -18.0}, {"celsius": 80, "barrier_by_ωB97M-V_kJ_per_mol": 186.2, "log10_of_the_rate_per_second_with_1_mol_per_L_of_etchant": {"ωB97M-V": -14.7, "PBE0-D3(BJ)": -15.6, "r²SCAN-D4": -15.4, "LC-ωPBE-D3(BJ)": -17.3, "ωB97M-V in C-PCM": -15.1}}], "another_path": {"mechanism": "direct: no adduct of the new group was found to lie on the path", "points": ["the reactants' complex", "held point 1", "intermediate 1", {"point": "saddle 2", "what": "Between the two ends of its descents, Ge2–O6 forms and H20 moves from O6 to Si4.", "unstable_mode_per_cm": "1088i", "that_mode_mostly_changes": ["O6–H20", "Si4–H20"], "free_energy_at_25_C_kJ_per_mol": {"ωB97M-V": 181.3, "PBE0-D3(BJ)": 185.9, "r²SCAN-D4": 174.8, "LC-ωPBE-D3(BJ)": 196.3, "ωB97M-V in C-PCM": 175.6}, "energy_without_thermal_terms_by_ωB97M-V_kJ_per_mol": 131.4, "centre": "Ge2", "centre's_charge": 0.56, "centre's_neighbours": [{"atoms": "Ge2–Si4", "group": "SiH₃, which leaves", "length_ang": 4.332, "bond_order": 0, "charge": -0.04}, {"atoms": "Ge2–Si1", "group": "SiH₃", "length_ang": 2.39, "bond_order": 0.97, "charge": 0.42, "angle_from_the_leaving_atom": 69}, {"atoms": "Ge2–Ge3", "group": "GeH₃", "length_ang": 2.437, "bond_order": 0.97, "charge": 0.27, "angle_from_the_leaving_atom": 69}, {"atoms": "Ge2–F5", "group": "F", "length_ang": 1.935, "bond_order": 0.42, "charge": -0.69, "hydrogen_bonds_accepted": 0, "angle_from_the_leaving_atom": 139}, {"atoms": "Ge2–O6", "group": "OH₂", "length_ang": 2.291, "bond_order": 0.27, "charge": -0.77, "hydrogen_bonds_accepted": 1, "angle_from_the_leaving_atom": 43}, {"atoms": "Ge2–H12", "group": "H", "length_ang": 1.539, "bond_order": 0.93, "charge": -0.09, "angle_from_the_leaving_atom": 127}], "other_changing_bonds": [{"atoms": "Si4–H20", "length_ang": 1.865, "bond_order": 0.53}, {"atoms": "O6–H20", "length_ang": 1.219, "bond_order": 0.41}]}, "the products' complex"], "barrier_at_25_C_kJ_per_mol": {"ωB97M-V": 181.3, "PBE0-D3(BJ)": 185.9, "r²SCAN-D4": 175.3, "LC-ωPBE-D3(BJ)": 196.3, "ωB97M-V in C-PCM": 175.6}}, "net_reaction": {"about": "That bond's reaction with the neutral reagent, between separate molecules in the continuum with no explicit water, each at 1 mol/L but for water, which is pure. Against eight measured equilibria, ωB97M-V's net reactions are 28 kJ/mol (109%) too favourable for the four in which HF replaces a borate's OH, and 6 (47%) off on average for the rest. Against the NBS tables (Wagman et al., J. Phys. Chem. Ref. Data 11, Suppl. 2, 1982), ωB97M-V in SMD hydrates a lone HF 14 kJ/mol (43%) too weakly, and a water 4 kJ/mol (16%) too strongly, which by itself makes the side with HF too high.", "smiles": "F + [SiH3][GeH]([SiH3])[GeH3] >> [F][GeH]([SiH3])[GeH3] + [SiH4]", "free_energy_at_25_C_kJ_per_mol": {"ωB97M-V": -29.2, "PBE0-D3(BJ)": -10.4, "r²SCAN-D4": -24.6, "LC-ωPBE-D3(BJ)": -17.7, "CCSD(T)": -16.2, "ωB97M-V in C-PCM": -25.3}, "energy_without_thermal_terms_by_ωB97M-V_kJ_per_mol": -18.7}, "other_saddles_or_held_points": {"about": "These are the structures' own B3LYP-D4 energies, with no thermal terms, above the reactants' complex. None is on the paths above.", "list": [{"between": ["the reactants' complex", "intermediate 2"], "is_a_saddle": true, "energy_kJ_per_mol": 153.3, "changing_bonds_ang": ["Ge–Si 3.88", "Ge–F 1.87", "Ge–O 3.39"]}]}, "starts_in_the_search": 9127, "series": ["GeH–SiH₃, with SiH₃ or GeH₃ on the centre, in which what changes is the number of GeH₃ groups on the centre", "GeH(GeH₃)(SiH₃)–SiH₃ with each etchant"], "structures_ang": {"the separate cluster": ["Si 0.939 -1.906 0.818", "Ge -0.486 -0.023 0.448", "Si 0.721 2.012 0.784", "Ge -1.411 -0.095 -1.809", "H 0.193 -3.178 0.631", "H 1.500 -1.887 2.195", "H 2.068 -1.877 -0.148", "H -1.654 -0.079 1.461", "H 1.845 2.096 -0.185", "H -0.163 3.190 0.580", "H 1.283 2.078 2.159", "H -2.207 -1.397 -2.033", "H -0.274 -0.036 -2.849", "H -2.354 1.102 -2.052"], "the reactants' complex": ["Si 1.455 -1.659 -0.872", "Ge 0.896 0.627 -0.458", "Ge 0.844 1.101 1.936", "Si 2.509 2.050 -1.503", "F -2.924 -1.178 0.314", "O -2.830 1.348 0.902", "O -2.108 -1.419 -2.132", "O -1.530 -2.418 2.107", "H 0.523 -2.585 -0.181", "H 1.428 -1.951 -2.329", "H 2.832 -1.917 -0.371", "H -0.491 0.945 -1.064", "H 0.314 2.527 2.195", "H -0.054 0.106 2.699", "H 2.271 1.000 2.515", "H 2.552 1.819 -2.972", "H 3.860 1.773 -0.947", "H 2.188 3.482 -1.263", "H -2.021 1.671 0.479", "H -2.859 0.377 0.671", "H -1.557 -0.637 -2.285", "H -2.414 -1.324 -1.186", "H -2.062 -1.937 1.411", "H -0.820 -1.800 2.335"], "held point 1": ["Si 1.588 -0.671 -1.410", "Ge 1.732 -0.176 0.938", "Ge -0.191 0.378 2.339", "Si -1.294 -3.026 -0.188", "F 2.680 1.408 0.944", "O 1.586 3.165 -0.959", "O -2.394 0.103 -0.641", "O -1.053 2.393 -1.356", "H 0.425 -0.014 -2.044", "H 2.838 -0.148 -2.024", "H 1.531 -2.138 -1.607", "H 2.731 -1.113 1.655", "H -0.938 1.579 1.738", "H 0.339 0.756 3.737", "H -1.132 -0.830 2.452", "H -0.032 -3.183 0.662", "H -0.956 -4.110 -1.212", "H -2.203 -3.886 0.694", "H 0.664 2.833 -1.042", "H 1.988 2.622 -0.257", "H -2.775 0.273 0.235", "H -1.472 1.539 -1.085", "H -1.641 3.078 -1.005", "H -2.022 -0.831 -0.565"], "intermediate 1": ["Si 1.306 -2.780 -1.491", "Ge 0.170 -0.732 -0.993", "Ge 1.466 1.327 -0.804", "Si 0.849 -1.277 2.412", "F -0.755 -0.422 -2.603", "O -1.332 1.261 2.671", "O -2.724 1.457 -2.019", "O -1.816 2.630 0.338", "H 2.748 -2.624 -1.181", "H 0.745 -3.891 -0.682", "H 1.155 -3.108 -2.934", "H -1.055 -0.843 -0.068", "H 0.974 2.339 -1.857", "H 1.321 1.937 0.601", "H 2.952 1.012 -1.063", "H 1.274 -1.171 0.926", "H 0.346 -2.715 2.297", "H 2.252 -1.626 2.908", "H -2.148 0.865 3.016", "H -0.669 0.509 2.674", "H -2.380 1.829 -1.176", "H -2.056 0.796 -2.286", "H -1.618 2.097 1.147", "H -1.004 3.130 0.167"], "held point 2": ["Si 0.001 2.161 -0.832", "Ge -1.673 0.714 0.097", "Ge -1.295 -1.557 0.914", "Si 2.093 -0.978 -1.011", "F -2.751 0.433 -1.383", "O -1.415 -1.129 -3.268", "O -0.179 1.464 3.124", "O 2.108 0.396 2.042", "H 1.060 2.464 0.156", "H 0.569 1.575 -2.067", "H -0.697 3.429 -1.187", "H -2.658 1.485 1.006", "H -2.667 -2.111 1.358", "H -0.731 -2.452 -0.200", "H -0.348 -1.542 2.123", "H 2.636 -2.410 -1.016", "H 3.128 -0.399 -1.978", "H 1.003 -1.211 -2.055", "H -0.530 -1.184 -2.860", "H -1.928 -0.585 -2.639", "H 0.621 1.048 2.719", "H -0.797 0.728 3.246", "H 2.022 0.000 1.121", "H 2.427 -0.339 2.588"], "intermediate 2": ["Si -0.035 2.088 -0.810", "Ge -1.591 0.724 0.390", "Ge -1.291 -1.598 1.075", "Si 2.120 -1.090 -0.995", "F -2.697 0.356 -1.134", "O -1.499 -1.125 -3.079", "O -0.317 1.390 2.393", "O 2.099 0.253 2.067", "H 0.365 1.421 -2.071", "H -0.748 3.349 -1.162", "H 1.161 2.437 -0.010", "H -2.682 1.486 1.166", "H -2.619 -2.074 1.709", "H -0.999 -2.484 -0.148", "H -0.171 -1.757 2.115", "H 2.754 -2.481 -1.082", "H 3.018 -0.425 -2.040", "H 0.957 -1.385 -1.941", "H -0.599 -1.246 -2.725", "H -1.953 -0.595 -2.389", "H -0.728 0.996 3.177", "H 0.588 0.975 2.333", "H 2.799 0.923 2.022", "H 2.070 -0.140 1.138"], "saddle 1": ["Si 0.138 1.785 1.195", "Ge 1.529 -0.119 0.781", "Ge 1.134 -1.840 -0.897", "Si -2.578 -0.984 1.287", "F 2.684 0.950 -0.487", "O 1.167 1.878 -2.422", "O -1.279 0.548 -2.480", "O 0.366 -1.343 2.129", "H -1.055 1.782 0.313", "H -0.321 1.787 2.609", "H 0.898 3.038 0.945", "H 2.732 -0.315 1.721", "H -0.354 -2.230 -0.952", "H 1.589 -1.385 -2.297", "H 1.938 -3.103 -0.514", "H -2.738 -0.528 -0.149", "H -3.494 -2.191 1.293", "H -3.450 0.032 1.996", "H 1.597 1.694 -3.270", "H 1.792 1.530 -1.735", "H -0.404 0.992 -2.388", "H -1.524 0.274 -1.582", "H 0.444 -1.040 3.049", "H -0.810 -1.215 1.856"], "the products' complex": ["Si -1.603 -0.097 1.152", "Ge -0.566 1.266 -0.506", "Ge 0.869 0.225 -2.173", "Si 2.204 -2.002 0.998", "F -2.236 0.229 -1.696", "O 0.740 2.248 0.528", "O -0.469 3.449 2.615", "O -2.011 -2.239 -2.376", "H -0.938 0.044 2.479", "H -1.534 -1.529 0.767", "H -3.032 0.276 1.326", "H -1.314 2.537 -0.944", "H 0.361 0.485 -3.607", "H 2.322 0.748 -2.075", "H 0.919 -1.306 -1.966", "H 1.061 -2.891 0.684", "H 2.750 -2.350 2.334", "H 3.263 -2.166 -0.027", "H 1.420 1.646 0.869", "H 1.744 -0.592 1.010", "H -0.008 2.992 1.859", "H -0.791 2.728 3.175", "H -1.063 -2.425 -2.319", "H -2.090 -1.277 -2.105"], "saddle 2": ["Si -0.630 1.937 0.275", "Ge 1.210 0.706 -0.627", "Ge 2.857 -0.360 0.818", "Si -0.720 -1.463 2.589", "F 2.238 2.324 -0.889", "O -0.068 -1.184 -0.412", "O -1.429 1.285 -3.480", "O -2.238 -0.887 -1.972", "H -0.255 2.420 1.630", "H -0.887 3.128 -0.579", "H -1.880 1.147 0.382", "H 1.221 0.335 -2.120", "H 2.958 -1.871 0.522", "H 4.252 0.274 0.624", "H 2.454 -0.191 2.298", "H -2.098 -1.941 3.002", "H -0.625 -0.176 3.381", "H 0.152 -2.372 3.429", "H 0.446 -1.973 -0.651", "H -0.337 -1.338 0.767", "H -0.479 1.343 -3.296", "H -1.731 0.516 -2.939", "H -1.454 -1.031 -1.373", "H -2.958 -0.627 -1.377"]}, "run_times": ["search by a learned potential (OrbMol-v2) plus a model of solvation (24 atoms): 613 s on 32 vCPUs (AMD EPYC).", "convergence of saddles, with the descents to their ends, by B3LYP-D4 in C-PCM water, in PySCF, 5 runs (24 atoms): 524 to 1,330 s each on 8 vCPUs (AMD EPYC, Intel Xeon).", "relaxation of the lowest candidates by B3LYP-D4 in C-PCM water, in PySCF, 4 runs (24 atoms): 447 to 569 s each on 8 vCPUs (AMD EPYC, Intel Xeon).", "vibrations by B3LYP-D4 in C-PCM water, in PySCF, 9 runs (14 to 24 atoms): 140 to 1,188 s each on 16 vCPUs (AMD EPYC, Intel Xeon).", "def2-TZVPD single points in PySCF, in four functionals in SMD water, and in ωB97M-V also in C-PCM and a vacuum, 14 runs (2 to 24 atoms): 11 to 854 s each on 4 vCPUs (AMD EPYC, Intel Xeon).", "search by a learned potential (OrbMol-v2) plus a model of solvation, 3 runs (10 to 14 atoms): 22 to 170 s each on 16 vCPUs (AMD EPYC, Intel Xeon).", "relaxation of the lowest candidates by B3LYP-D4 in C-PCM water, in PySCF, 5 runs (2 to 14 atoms): 12 to 149 s each on 4 vCPUs (AMD EPYC, Intel Xeon).", "vibrations by B3LYP-D4 in C-PCM water, in PySCF, 4 runs (2 to 11 atoms): 7 to 341 s each on 4 vCPUs (AMD EPYC, Intel Xeon).", "search by a learned potential (OrbMol-v2) plus a model of solvation, 2 runs (2 to 5 atoms): 11 to 16 s each on 4 vCPUs (AMD EPYC)."]}